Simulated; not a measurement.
{"formula": "BiCoPaO5", "space_group": "C2/c", "property": "electric field gradients and quadrupole couplings", "method": {"name": "r²SCAN+U (U = 2.3 eV on Co)", "program": "dft", "known_error": "In our tests on 74 crystals, none a known magnet or with a U, 83 quadrupole couplings lay typically 10% from the measured ones, but small ones can be far off, and in four salts with nearly degenerate d orbitals Fe's Mössbauer splittings were mostly 1.6 to 3 times too large."}, "notes": ["The gradients are for atoms at rest. Vzz is the tensor's principal value of largest size. A coupling is the size of eQVzz/h, for the isotope's tabulated quadrupole moment Q (Stone, IAEA, INDC(NDS)-0833, 2021, and for Bi arXiv:2503.19488). A site's number counts its element's sites in the structure's order. The gradients are calculated with harder PAW data than usual, which can change the gradients at elements other than Bi by about a tenth.", "Spin–orbit coupling is left out, which can move the gradients at and beside Bi and Pa. In our tests it moved some heavy elements' by next to nothing, and Bi's in Bi₂Se₃ by over half.", "The gradients are those of the magnetic state, whose order, uneven filling of the orbitals or slight distortion can give a site a gradient or an asymmetry that the structure's symmetry forbids. Where it makes a site's atoms differ, the largest is given. An NQR line leaves out the hyperfine field of that order, which would split it.", "The remaining notes are on the crystal's structure and ground state.", "Few compounds of Pa have been made, so a missing competing phase is likelier than usual.", "In our tests on oxides, the gap in r²SCAN with a U missed measured ones by 0.5 eV on average, and was about as often too wide as too narrow.", "With spin–orbit coupling a gap in r²SCAN+U is usually too narrow, so it needn't be nearer the real one than the gap without.", "r²SCAN+U can choose the wrong magnetic order, or give one to a crystal that really has none."], "caution": "The crystal's structure or ground state is in some doubt; see the notes after the results.", "structure": {"cell": {"a": 6.903, "b": 9.861, "c": 7.783, "beta": 111.52}, "sites": [["Bi", "4e", 0, 0.3682, 0.25], ["Co", "4e", 0, 0.6892, 0.25], ["Pa", "4a", 0, 0, 0], ["O", "4e", 0, 0.0968, 0.25], ["O", "8f", 0.1365, 0.1819, 0.6449], ["O", "8f", 0.1611, 0.4528, 0.9241]], "relaxed_in": "r²SCAN+U (U = 2.3 eV on Co)", "starting_structure": "a calculated one from the Alexandria database"}, "values": {"sites": {"Bi": {"Vzz_1e21_V_per_m2": 47.0, "asymmetry": 0.51, "Vzz_axis": "at 72° to its shortest bond (to O)", "isotope": "209Bi", "quadrupole_coupling_size_MHz": 479, "highest_NQR_line_MHz": 78.2}, "Co": {"Vzz_1e21_V_per_m2": -5.44, "asymmetry": 0.69, "isotope": "59Co", "quadrupole_coupling_size_MHz": 55.2, "highest_NQR_line_MHz": 11.2}, "Pa": {"Vzz_1e21_V_per_m2": null}, "O1": {"Vzz_1e21_V_per_m2": -1.36, "asymmetry": 0.73, "isotope": "17O", "quadrupole_coupling_size_MHz": 0.842, "highest_NQR_line_MHz": 0.233}, "O2": {"Vzz_1e21_V_per_m2": 3.43, "asymmetry": 0.76, "isotope": "17O", "quadrupole_coupling_size_MHz": 2.12, "highest_NQR_line_MHz": 0.583}, "O3": {"Vzz_1e21_V_per_m2": 3.93, "asymmetry": 0.57, "isotope": "17O", "quadrupole_coupling_size_MHz": 2.43, "highest_NQR_line_MHz": 0.691}}}, "ground_state": {"method": "r²SCAN+U", "program": "dft", "energy_above_hull_meV_per_atom": 164, "magnetic_order": "antiferromagnetic"}, "notes_on_the_results": {"notes": ["In 10²¹ V/m², Vzz comes out as +49.7 (asymmetry 0.74) at Pa. That isn't given as a value, since the f shell may be partly filled, and this calculation can't be relied on for which of its orbitals are filled.", "By Löwdin's projections, Bi's p orbital along the axis of Vzz holds 0.45 electrons, and the two across it 0.53 each on average. These counts move charge from anions to cations, so they compare only between sites with like neighbours, and to about 0.03 electron. In our tests an imbalance of under 0.2 electron followed the gradient poorly.", "The remaining notes are on the crystal's structure and ground state.", "The electrons with a U may settle in several states, and this is the lowest that a search found in this cell.", "The ground state's band edges weren't searched for again with spin–orbit coupling, so its gap with that may be too wide."]}, "run_times": {"this_property": ["r²SCAN+U single point with electric field gradients (32 atoms, 80 k-points, spin-polarised, 800 eV cutoff): 6.3 min on 16 vCPUs (Intel Xeon).", "r²SCAN+U single point (32 atoms, 80 k-points, spin-polarised): 1.7 min on 16 vCPUs (Intel Xeon).", "Together these used 2.1 vCPU-hours."]}}